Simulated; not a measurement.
{"formula": "CuH3IO6·H2O", "space_group": "P2_12_12_1", "property": "band gap and magnetic moments under pressure", "method": {"name": "r²SCAN+rVV10, from cells of slightly less and more volume with the shape and atoms relaxed, at 0 K", "program": "dft", "known_error": "In our tests of r²SCAN on nine mostly stiff crystals without moments, the gap's dE/d ln V was on average 1.0 eV from the measured one and its dE/dP 7 meV per GPa, though a soft crystal's error per GPa can be many times that, and those tests say nothing of a magnet's slopes."}, "notes": ["Its molecules, chains or layers are only weakly bound to one another, so the modulus, and any slope per GPa, is rough.", "The slopes leave out spin–orbit coupling, which can change them.", "The remaining notes are on the crystal's structure and ground state.", "Without a U, the gap in r²SCAN+rVV10 of a compound with moments on an open d shell can be several times too narrow.", "r²SCAN+rVV10 can choose the wrong magnetic order, or give one to a crystal that really has none."], "structure": {"cell": {"a": 5.268, "b": 6.155, "c": 15.724}, "sites": [["Cu", "4a", 0.1558, 0.1358, 0.0627], ["H", "4a", 0.0216, 0.7174, 0.0866], ["H", "4a", 0.0619, 0.2853, 0.5029], ["H", "4a", 0.0337, 0.0449, 0.6698], ["H", "4a", 0.074, 0.0828, 0.2656], ["H", "4a", 0.1105, 0.429, 0.6649], ["I", "4a", 0.2089, 0.2032, 0.8464], ["O", "4a", 0.0009, 0.451, 0.8817], ["O", "4a", 0.0096, 0.6198, 0.329], ["O", "4a", 0.0767, 0.5342, 0.6179], ["O", "4a", 0.1115, 0.0609, 0.3279], ["O", "4a", 0.1051, 0.2262, 0.7369], ["O", "4a", 0.0813, 0.7954, 0.0362], ["O", "4a", 0.1673, 0.8055, 0.4593]], "relaxed_in": "r²SCAN+rVV10", "starting_structure": "a calculated one from the Materials Project"}, "values": {"gap_slope_with_pressure_meV_per_GPa": -35.4, "gap_slope_with_log_volume_eV": 1.56, "least_direct_gap_slope_with_log_volume_eV": 1.42, "log_moment_slope_with_log_volume": -0.01, "hydrostatic_bulk_modulus_GPa": 43.9}, "ground_state": {"method": "r²SCAN+rVV10", "program": "dft", "energy_above_hull_meV_per_atom": 27, "band_gap_eV": 1.34, "band_gap_with_spin_orbit_eV": 1.32, "magnetic_order": "antiferromagnetic"}, "notes_on_the_results": {"notes": ["With 2% less and more volume (steps of 0.02 in ln V), and the shape and atoms relaxed, in the same magnetic order, the pressure changes by +0.93 and −0.83 GPa, which is a bulk modulus of 43.9 GPa. Each 1% of volume changes a by 0.26%, b by 0.71% and c by 0.03%.", "The r²SCAN+rVV10 gap changes by −32 meV when squeezed and by +30 meV when stretched, so dE/d ln V is 1.56 eV and dE/dP is −35.4 meV per GPa.", "The least direct gap changes by −29 meV when squeezed and by +27 meV when stretched, so its dE/d ln V is 1.42 eV and its dE/dP is −32.3 meV per GPa.", "The integral of the spin density's size, which is 0.07 μB per atom, changes by +0.02% when squeezed and by −0.02% when stretched, so d ln m/d ln V is −0.01."]}, "run_times": {"this_property": ["r²SCAN+rVV10 relaxation in a fixed cell, 6 runs (56 atoms, 72 k-points, spin-polarised): from 66 s (1 step) to 7.2 min (4 steps) on 16 vCPUs, summing to 22 min.", "r²SCAN+rVV10 single point with band energies, 3 runs (56 atoms, 72 k-points, bands at 55 k-points, spin-polarised): 83 s to 2.0 min each on 16 vCPUs (AMD EPYC), summing to 4.9 min.", "Together these used 7.2 vCPU-hours."]}}